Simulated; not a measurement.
{"material": "amorphous MgZrO₃ on GaN", "family": "amorphous insulators on GaN and silicon carbide", "design": {"channel": "GaN", "host": "Mg", "guest": "Zr", "share": 0.5, "nitrogen": 0}, "what": "one cell of amorphous MgZrO₃", "formula": "Mg22Zr22O66", "method": "Quenched from the melt with the learned potential PET-MAD, which also gave the vibrations, and relaxed with its cell in r²SCAN (our DFT code). The gap with vibrations is from one snapshot, so its difference from the gap at rest is noisy. A gap is at Γ. It passes over one filled level for every 20 anions, and up to as many empty ones that are spread over fewer than ten atoms. The optical permittivity is from r²SCAN in VASP.", "check_against_measurements": {"summary": "Barriers for holes were compared with 18 photoemission values from three groups, mostly of simple oxides on GaN. A change of insulator within one group's values was 0.63 eV off, against 1.03 eV for predicting no change, but among the metal oxides alone it was hardly better than predicting no change. Barriers for electrons failed the same check (1.6 eV off, no better than no change), and oxynitrides, the interface's own dipole and the other properties are unchecked.", "properties": {"barrier for holes": {"bar": "missed, with an error in a change of 0.63 eV, where 0.5 was allowed and predicting no change gives 1.03", "least_change_taken_as_resolved": "0.65 eV"}}, "failed": {"barrier for electrons": "an error in a change of 1.63 eV, against a bar of 0.50 and 1.60 for predicting no change"}}, "known_limit": "Against 12 measured cases on GaN and SiC, ten of this method's conduction edges were within about 0.8 eV, as often high as low. MgO's was about 3 eV too low, and that of an oxide of Al and Ti 1.5 eV too high. So a change in the barrier for electrons between insulators was no better than predicting none.", "caveats": ["By our own rule, a cell is partly crystallised if its cations' strongest Bragg peak is over half a perfect crystal's. Glassy ones have 0.15 to 0.4 of it, and some lie between.", "The hybrid's gaps of these glasses can miss those of real films by about 2 eV either way. Silica's is 9.9 eV against a measured 8.9 (Afanas'ev and Stesmans, 2000), and MgO's barriers on GaN are 2.3 eV for holes and 0.1 for electrons, against a measured 1.2 and 2.8 (Supardan and colleagues, 2019)."], "quench_ps": 14.4, "partly_crystallised": false, "density_g_cm3": 4.555, "optical_permittivity_zz": 3.936, "gap_ev": {"r2scan": 4.296, "hse06": 5.393, "dielectric_dependent_pbe0": 6.199, "dielectric_dependent_pbe0_with_vibrations": 6.092}, "cations": {"Mg": {"anions_around": 5.091, "median_bond_angstrom": 2.044}, "Zr": {"anions_around": 6.636, "median_bond_angstrom": 2.145}}, "largest_force_left_ev_angstrom": 0.032, "structure_from_learned_potential": {"lattice_angstrom": [[11.017, 0.0, 0.0], [0.0, 11.017, 0.0], [0.0, 0.0, 11.017]], "sites_fractional": [["O", 0.5773, 0.8637, 0.5917], ["Mg", 0.8871, 0.8402, 0.9348], ["O", 0.5325, 0.474, 0.0286], ["O", 0.2781, 0.3811, 0.6829], ["Mg", 0.5982, 0.5914, 0.1736], ["O", 0.0151, 0.533, 0.381], ["Mg", 0.8956, 0.6578, 0.7363], ["O", 0.3043, 0.976, 0.5096], ["O", 0.0243, 0.4191, 0.5909], ["Zr", 0.2214, 0.0123, 0.1291], ["O", 0.0289, 0.481, 0.0886], ["Zr", 0.5963, 0.8147, 0.4033], ["O", 0.7189, 0.6031, 0.7287], ["Zr", 0.3679, 0.5379, 0.732], ["O", 0.1146, 0.7929, 0.5172], ["O", 0.068, 0.6041, 0.7343], ["O", 0.6718, 0.0854, 0.7662], ["Zr", 0.9043, 0.0603, 0.0694], ["Mg", 0.3755, 0.5895, 0.4259], ["O", 0.4743, 0.4632, 0.5654], ["O", 0.5802, 0.8682, 0.8898], ["Mg", 0.7767, 0.3632, 0.3478], ["Mg", 0.251, 0.8368, 0.4121], ["O", 0.309, 0.481, 0.907], ["Zr", 0.1122, 0.2974, 0.0703], ["O", 0.3318, 0.0934, 0.2379], ["O", 0.7623, 0.9168, 0.0533], ["O", 0.435, 0.5603, 0.2443], ["Mg", 0.3696, 0.5672, 0.0561], ["Zr", 0.5905, 0.2376, 0.7102], ["O", 0.6554, 0.6527, 0.4623], ["O", 0.743, 0.1765, 0.0129], ["Zr", 0.5075, 0.1253, 0.2476], ["O", 0.95, 0.6653, 0.9358], ["O", 0.0835, 0.3253, 0.2553], ["Zr", 0.1234, 0.5778, 0.9123], ["O", 0.9179, 0.6812, 0.5551], ["Zr", 0.6476, 0.503, 0.878], ["O", 0.4508, 0.2614, 0.3716], ["Mg", 0.0069, 0.1369, 0.3178], ["O", 0.7554, 0.5021, 0.2325], ["Mg", 0.8123, 0.8583, 0.2206], ["Zr", 0.3565, 0.3131, 0.5162], ["O", 0.7896, 0.4641, 0.4884], ["O", 0.9819, 0.2076, 0.9729], ["O", 0.0889, 0.3969, 0.8821], ["O", 0.4232, 0.7733, 0.3822], ["Zr", 0.3794, 0.8154, 0.8892], ["Mg", 0.3201, 0.0843, 0.8517], ["O", 0.0511, 0.0071, 0.4305], ["O", 0.1815, 0.1404, 0.7495], ["O", 0.8179, 0.8163, 0.3942], ["O", 0.0747, 0.1199, 0.1553], ["Mg", 0.647, 0.5167, 0.5757], ["Zr", 0.8621, 0.5694, 0.0797], ["O", 0.8564, 0.0425, 0.2572], ["O", 0.0108, 0.9042, 0.0702], ["O", 0.6834, 0.2341, 0.2729], ["O", 0.2634, 0.6876, 0.8393], ["O", 0.8908, 0.0119, 0.8867], ["O", 0.1968, 0.643, 0.0965], ["O", 0.9009, 0.2454, 0.4185], ["Zr", 0.1085, 0.3202, 0.7167], ["Mg", 0.8294, 0.0132, 0.7197], ["O", 0.9398, 0.2241, 0.7267], ["O", 0.2582, 0.2037, 0.9899], ["Mg", 0.8496, 0.3264, 0.5989], ["Zr", 0.836, 0.6237, 0.3926], ["Mg", 0.0808, 0.7706, 0.1622], ["O", 0.269, 0.4305, 0.3896], ["O", 0.9171, 0.6964, 0.2093], ["O", 0.7032, 0.6461, 0.0072], ["O", 0.2863, 0.6168, 0.5867], ["O", 0.4958, 0.2711, 0.1249], ["O", 0.0162, 0.9726, 0.6714], ["Mg", 0.3475, 0.7331, 0.2184], ["Zr", 0.7519, 0.115, 0.4163], ["Mg", 0.6741, 0.3169, 0.1096], ["Zr", 0.6274, 0.0496, 0.9508], ["O", 0.275, 0.4056, 0.1237], ["O", 0.536, 0.008, 0.102], ["O", 0.486, 0.1703, 0.8863], ["Zr", 0.9472, 0.8757, 0.5211], ["O", 0.2189, 0.8648, 0.2312], ["O", 0.4414, 0.1774, 0.6192], ["O", 0.4378, 0.7388, 0.058], ["O", 0.2155, 0.6568, 0.3438], ["O", 0.8152, 0.8227, 0.7569], ["Mg", 0.3997, 0.3815, 0.2512], ["Mg", 0.4493, 0.9922, 0.606], ["Mg", 0.6069, 0.8141, 0.0642], ["Zr", 0.4061, 0.3244, 0.9698], ["O", 0.811, 0.0045, 0.5448], ["O", 0.6899, 0.2332, 0.5506], ["O", 0.7801, 0.419, 0.9881], ["O", 0.1738, 0.2305, 0.5185], ["O", 0.384, 0.942, 0.7603], ["O", 0.599, 0.0102, 0.3716], ["Mg", 0.8452, 0.2812, 0.8808], ["Mg", 0.0278, 0.0903, 0.8184], ["O", 0.7291, 0.3629, 0.7592], ["O", 0.5036, 0.3945, 0.8072], ["Mg", 0.0564, 0.3507, 0.4306], ["Zr", 0.1611, 0.054, 0.5733], ["Zr", 0.1048, 0.6116, 0.5466], ["Zr", 0.6384, 0.7791, 0.7374], ["O", 0.2778, 0.9482, 0.9694], ["Zr", 0.1564, 0.5125, 0.2468], ["O", 0.6463, 0.7628, 0.2304], ["O", 0.5038, 0.655, 0.7965]]}, "structure_after_r2scan": {"lattice_angstrom": [[10.814, 0.115, 0.025], [0.115, 11.115, 0.064], [0.025, 0.064, 10.913]], "sites_fractional": [["O", 0.5791, 0.8591, 0.592], ["Mg", 0.8903, 0.8601, 0.9088], ["O", 0.5394, 0.471, 0.0415], ["O", 0.2803, 0.3734, 0.6929], ["Mg", 0.5945, 0.5972, 0.1794], ["O", 0.007, 0.5471, 0.373], ["Mg", 0.9033, 0.6446, 0.7377], ["O", 0.3139, 0.9647, 0.5137], ["O", 0.0342, 0.4084, 0.5787], ["Zr", 0.2089, 0.0206, 0.1217], ["O", 0.0306, 0.497, 0.0764], ["Zr", 0.5896, 0.8166, 0.4041], ["O", 0.7262, 0.5964, 0.7273], ["Zr", 0.3694, 0.5312, 0.7361], ["O", 0.116, 0.7798, 0.5459], ["O", 0.074, 0.5791, 0.735], ["O", 0.6485, 0.0873, 0.7471], ["Zr", 0.8906, 0.0695, 0.0791], ["Mg", 0.3808, 0.6114, 0.4161], ["O", 0.4938, 0.4221, 0.589], ["O", 0.5848, 0.8687, 0.8804], ["Mg", 0.847, 0.368, 0.3182], ["Mg", 0.2235, 0.8497, 0.409], ["O", 0.3064, 0.4827, 0.9161], ["Zr", 0.1, 0.3035, 0.074], ["O", 0.3289, 0.0688, 0.2445], ["O", 0.7736, 0.9161, 0.0545], ["O", 0.4285, 0.5565, 0.2477], ["Mg", 0.3739, 0.5685, 0.0614], ["Zr", 0.575, 0.2546, 0.71], ["O", 0.6316, 0.6442, 0.4603], ["O", 0.7352, 0.1861, 0.0165], ["Zr", 0.4991, 0.1122, 0.2394], ["O", 0.9652, 0.6898, 0.9368], ["O", 0.0419, 0.3535, 0.2487], ["Zr", 0.1266, 0.5714, 0.9115], ["O", 0.9181, 0.6669, 0.5582], ["Zr", 0.6491, 0.5037, 0.8797], ["O", 0.4508, 0.2526, 0.3715], ["Mg", 0.002, 0.0942, 0.3418], ["O", 0.7666, 0.5197, 0.2289], ["Mg", 0.8071, 0.859, 0.2319], ["Zr", 0.3557, 0.305, 0.5186], ["O", 0.795, 0.4581, 0.4738], ["O", 0.9786, 0.2022, 0.976], ["O", 0.0886, 0.3859, 0.8879], ["O", 0.4148, 0.7856, 0.3646], ["Zr", 0.3814, 0.8123, 0.8828], ["Mg", 0.324, 0.0834, 0.8619], ["O", 0.0687, 0.978, 0.4521], ["O", 0.1772, 0.1373, 0.7673], ["O", 0.8078, 0.8107, 0.4098], ["O", 0.0642, 0.1309, 0.176], ["Mg", 0.653, 0.5046, 0.571], ["Zr", 0.8606, 0.5888, 0.0749], ["O", 0.8555, 0.0299, 0.261], ["O", 0.0282, 0.944, 0.0189], ["O", 0.7158, 0.2519, 0.2701], ["O", 0.2636, 0.6872, 0.8366], ["O", 0.8442, 0.0331, 0.8751], ["O", 0.2013, 0.6498, 0.0982], ["O", 0.9188, 0.231, 0.4257], ["Zr", 0.1088, 0.3122, 0.7194], ["Mg", 0.8253, 0.0751, 0.6964], ["O", 0.9344, 0.2228, 0.7255], ["O", 0.254, 0.197, 0.0062], ["Mg", 0.86, 0.3266, 0.5849], ["Zr", 0.8294, 0.6244, 0.3922], ["Mg", 0.07, 0.7846, 0.1121], ["O", 0.2492, 0.4166, 0.3894], ["O", 0.9208, 0.7173, 0.1955], ["O", 0.7025, 0.6543, 0.9939], ["O", 0.3005, 0.5963, 0.5792], ["O", 0.4914, 0.269, 0.1331], ["O", 0.0179, 0.968, 0.6945], ["Mg", 0.3288, 0.7474, 0.2069], ["Zr", 0.7439, 0.1331, 0.4154], ["Mg", 0.6691, 0.3281, 0.1127], ["Zr", 0.6446, 0.0504, 0.9325], ["O", 0.2655, 0.4007, 0.1306], ["O", 0.5456, 0.0092, 0.092], ["O", 0.4831, 0.1759, 0.8877], ["Zr", 0.9409, 0.863, 0.5545], ["O", 0.1878, 0.8695, 0.2206], ["O", 0.4349, 0.1717, 0.6208], ["O", 0.4417, 0.7368, 0.0565], ["O", 0.2107, 0.6576, 0.3539], ["O", 0.8297, 0.8142, 0.737], ["Mg", 0.3956, 0.3794, 0.2574], ["Mg", 0.4598, 0.9945, 0.6125], ["Mg", 0.6077, 0.8223, 0.0625], ["Zr", 0.4009, 0.3216, 0.9792], ["O", 0.8253, 0.0127, 0.5327], ["O", 0.6972, 0.2341, 0.5603], ["O", 0.7897, 0.4285, 0.9884], ["O", 0.1818, 0.211, 0.5303], ["O", 0.3675, 0.9446, 0.7565], ["O", 0.6003, 0.0136, 0.3703], ["Mg", 0.8448, 0.2866, 0.8834], ["Mg", 0.0226, 0.0769, 0.8408], ["O", 0.7246, 0.3634, 0.7641], ["O", 0.4996, 0.3983, 0.8239], ["Mg", 0.0828, 0.3265, 0.4259], ["Zr", 0.1751, 0.036, 0.5981], ["Zr", 0.1083, 0.6012, 0.5354], ["Zr", 0.6477, 0.772, 0.7341], ["O", 0.2912, 0.9433, 0.9786], ["Zr", 0.1479, 0.5236, 0.2441], ["O", 0.648, 0.7644, 0.2304], ["O", 0.5062, 0.6524, 0.7928]]}, "run_times": ["r²SCAN and HSE06 on the channel's crystal in our DFT code (4 atoms): 11 s on 16 vCPUs (Intel Xeon).", "melt, quench and vibrations of the glass with PET-MAD, 6 runs (110 atoms): 1,913 to 2,056 s each on 4 vCPUs (AMD EPYC).", "r²SCAN relaxation of the glass in our DFT code, 6 runs (110 atoms): 125 to 583 s each on 16 vCPUs (AMD EPYC).", "levels of the glass in our DFT code, once with HSE06 and twice with dielectric-dependent PBE0, 6 runs (110 atoms): 225 to 669 s each on 16 vCPUs (AMD EPYC).", "melt and quench of the insulator on the channel with PET-MAD, 10 runs (292 atoms): 703 to 1,787 s each on 16 vCPUs (AMD EPYC, Intel Xeon).", "r²SCAN relaxation of the stack in our DFT code, 10 runs (382 atoms): 363 to 659 s each on 16 vCPUs (AMD EPYC, Intel Xeon)."]}